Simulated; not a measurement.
{"formula": "Ba6Au2As", "space_group": "Pnnm", "property": "orbital make-up of the electronic states", "method": {"name": "r²SCAN, with Löwdin's projections of the states", "program": "our DFT code", "known_error": "In our tests on 61 crystals, our DFT code and VASP agreed within 0.05 eV on a centre and 1 point on a share nine times in ten, but another choice of orbitals often changes a share by 10 to 60% of itself, and typically moves a centre by 0.1 eV, or by 0.3 for an early metal's d and 0.7 for a metal's p."}, "notes": ["Our DFT code projects the states on free atoms' orbitals, made orthogonal by Löwdin's method, and our own script averages over energy, so counts and shares are approximate.", "A shell's centre is the mean energy of the middle 80% of its filled states, over all its element's atoms, and its marks are the means around their 10% and 90% points. Its count includes its share of the bonds, so a formally empty shell has one too.", "Energies are from the Fermi level, and states are counted down to −12 eV, or −17 for Ba 5p, As 4s and As 4p. A shell may have gaps between its marks, so its centre is a mean and needn't be a level. Weight in a distant band can pull a mark far out, and the centre too.", "Densities of states are of both spins, and are converged to about 5%, except beside narrow peaks and in dips. Those at the Fermi level are averaged over about 0.1 eV, so beside a steep edge they take in its tail.", "The rest of the states lies in shells that aren't named, such as most elements' outer s, or in no orbital, as between the atoms. Most metals' empty p shells aren't projected on, so their neighbours' counts and shares take in part of that weight.", "The empty d shell of Ba is projected on for the shares, and not for the counts.", "The d shell of Ba is wide enough to take in part of the neighbours' states, so its weight at the Fermi level can be too high.", "These states are calculated without spin–orbit coupling, which would split Au 5d and Ba 5p."], "structure": {"cell": {"a": 7.777, "b": 8.265, "c": 13.979}, "sites": [["Ba", "4g", 0.2253, 0.1682, 0], ["Ba", "8h", 0.2356, 0.6662, 0.1642], ["Au", "4e", 0, 0, 0.176], ["As", "2c", 0, 0.5, 0]], "relaxed_in": "r²SCAN", "starting_structure": "a calculated one from the Alexandria database"}, "values": {"filled_shells": {"Ba 5p": {"electrons_per_atom": 6.0, "centre_eV": -14.53, "lower_mark_eV": -14.7, "upper_mark_eV": -14.4}, "Au 5d": {"electrons_per_atom": 9.9, "centre_eV": -4.75, "lower_mark_eV": -4.8, "upper_mark_eV": -4.7}, "As 4s": {"electrons_per_atom": 1.9, "centre_eV": -9.79, "lower_mark_eV": -10.9, "upper_mark_eV": -8.8}, "As 4p": {"electrons_per_atom": 5.1, "centre_eV": -1.96, "lower_mark_eV": -2.3, "upper_mark_eV": -1.0}}, "states_at_the_fermi_level_per_eV_per_atom": 0.82, "mean_states_per_eV_per_atom_in_ranges_from_the_fermi_level": {"−1.5 to 0 eV": 0.52, "−0.3 to 0 eV": 0.85, "0 to 0.3 eV": 0.79, "0 to 1.5 eV": 1.32}, "shares_at_the_fermi_level_percent": {"Ba 5d": 65, "As 4p": 5, "Au 5d": 1, "the rest": 30}, "states_at_the_fermi_level_per_eV_per_atom_of_its_element": {"Ba 5d": 0.8, "Au 5d": 0.02, "As 4s": 0.018, "As 4p": 0.33}}, "ground_state": {"method": "r²SCAN", "program": "our DFT code", "energy_above_hull_meV_per_atom": 55, "magnetic_order": "none"}, "notes_on_the_results": {"notes": ["Within 1.5 eV of the Fermi level the density of states, per eV and atom and averaged over about 0.1 eV, is highest (2.20) at +0.65 eV. It stays above half of that from +0.43 to +1.43 eV. Unaveraged, it is under 0.002, as in a gap or a very light band, from about −1.87 to −1.17 eV."]}, "run_times": {"this_property": ["Our DFT code, r²SCAN single point with density of states, 2 runs (18 atoms, 75 k-points, 360-point k-mesh for the density of states): 2.2 to 2.4 min each on 16 vCPUs (Intel Xeon).", "Of these, the runs added for the analysis of the shells (methods run: r²SCAN) used 38 vCPU-minutes.", "Of these, the runs added for the analysis of the Fermi level (methods run: r²SCAN) used 36 vCPU-minutes.", "A calculation may also rest on runs that weren't added for it."]}}